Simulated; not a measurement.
{"formula": "YIrP", "space_group": "I4_1md", "property": "orbital make-up of the electronic states", "method": {"name": "r²SCAN, with Löwdin's projections of the states", "program": "our DFT code", "known_error": "In our tests on 61 crystals, our DFT code and VASP agreed within 0.05 eV on a centre and 1 point on a share nine times in ten, but another choice of orbitals often changes a share by 10 to 60% of itself, and typically moves a centre by 0.1 eV, or by 0.3 for an early metal's d and 0.7 for a metal's p."}, "notes": ["Our DFT code projects the states on free atoms' orbitals, made orthogonal by Löwdin's method, and our own script averages over energy, so counts and shares are approximate.", "A shell's centre is the mean energy of the middle 80% of its filled states, over all its element's atoms, and its marks are the means around their 10% and 90% points. Its count includes its share of the bonds, so a formally empty shell has one too.", "Energies are from the Fermi level, and states are counted down to −12 eV, or −17 for Y 4d and P 3p. A shell may have gaps between its marks, so its centre is a mean and needn't be a level. Weight in a distant band can pull a mark far out, and the centre too.", "Densities of states are of both spins, and are converged to about 5%, except beside narrow peaks and in dips. Those at the Fermi level are averaged over about 0.1 eV, so beside a steep edge they take in its tail.", "The rest of the states lies in shells that aren't named, such as most elements' outer s, or in no orbital, as between the atoms. Most metals' empty p shells aren't projected on, so their neighbours' counts and shares take in part of that weight.", "The d shell of Y is wide enough to take in part of the neighbours' states, so its weight in the filled states and at the Fermi level can be too high.", "These states are calculated without spin–orbit coupling, which would split Ir 5d."], "caution": "The crystal's structure or ground state is in some doubt; see the notes after the results.", "structure": {"cell": {"a": 3.975, "c": 14.17}, "sites": [["Y", "4a", 0, 0, 0], ["Ir", "4a", 0, 0, 0.4121], ["P", "4a", 0, 0, 0.5769]], "relaxed_in": "r²SCAN", "starting_structure": "a calculated one from the Open Quantum Materials Database"}, "values": {"filled_shells": {"Y 4d": {"electrons_per_atom": 2.0, "centre_eV": -3.05, "lower_mark_eV": null, "upper_mark_eV": -0.4}, "Ir 5d": {"electrons_per_atom": 8.1, "centre_eV": -3.07, "lower_mark_eV": -5.6, "upper_mark_eV": -1.1}, "P 3p": {"electrons_per_atom": 3.7, "centre_eV": -4.48, "lower_mark_eV": -6.5, "upper_mark_eV": -0.9}}, "states_at_the_fermi_level_per_eV_per_atom": 0.46, "mean_states_per_eV_per_atom_in_ranges_from_the_fermi_level": {"−1.5 to 0 eV": 0.6, "−0.3 to 0 eV": 0.59, "0 to 0.3 eV": 0.42, "0 to 1.5 eV": 0.45}, "shares_at_the_fermi_level_percent": {"Y 4d": 34, "Ir 5d": 33, "P 3p": 21, "the rest": 12}, "states_at_the_fermi_level_per_eV_per_atom_of_its_element": {"Y 4d": 0.46, "Ir 5d": 0.46, "P 3p": 0.29}}, "ground_state": {"method": "r²SCAN", "program": "our DFT code", "energy_above_hull_meV_per_atom": 15, "magnetic_order": "none"}, "notes_on_the_results": {"notes": ["Part of Y 4d lies far down, among the s bands, which pull its lower mark down to −8.5 eV, so that isn't given as a value.", "Within 1.5 eV of the Fermi level the density of states, per eV and atom and averaged over about 0.1 eV, is highest (0.79) at −1.40 eV. Within 1.5 eV of the Fermi level it is lowest (0.36) at +1.10 eV.", "The remaining notes are on the crystal's structure and ground state.", "The crystal lies 15 meV per atom above another structure of this formula, one from Alexandria in space group P2_13."]}, "run_times": {"this_property": ["Our DFT code, r²SCAN single point with density of states (6 atoms, 9×9×9 k-mesh, 17×17×17 k-mesh for the density of states): 23 s on 16 vCPUs (AMD EPYC)."]}}